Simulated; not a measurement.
{"formula": "MgMoTeO6", "space_group": "P2_12_12", "property": "point defect", "of": {"defect": "Sb on Te's site"}, "method": {"name": "HSE06 supercell at one k-point, with the atoms held where r²SCAN+rVV10 left them after a search in PBEsol, and corrected for its size", "program": "VASP 6.6.1, with our DFT code for the band gap and the permittivities, and pydefect 0.10.1 for the correction", "known_error": "Twenty donors' levels were 0.13 eV from measured ones on average, but the eight deeper than 0.1 eV were 0.3 off and the worst 1.2."}, "notes": ["Charges from +1 to −1 were calculated, in a supercell of 72 atoms whose images lie 10.3 Å apart. There, at one mean-value k-point, away from Γ, VASP relaxed eight defect structures with PBEsol, and then, with r²SCAN+rVV10, the best at each charge that the defect held. A relaxation stops, often at its first step in the second functional, once it is predicted to gain under 4 meV more in the first or 8 meV in the second, and that gain is counted. One that runs out of steps may have up to 50 meV left. The size correction (after Kumagai and Oba) uses a static permittivity of 6 to 21 by axis.", "Only the nearest neighbours are listed, so longer bonds may be left out.", "In such a compound of Mo, HSE06's gap may be too wide as well as too narrow, and the levels' depths err with it.", "The remaining notes are on the crystal's structure and ground state.", "In a wide-gap oxide of Ti, V, Nb, Ta, Mo or W, the gap in r²SCAN+rVV10 is typically 0 to 15% below the measured edge of absorption, by our tests."], "values": {"host_band_gap_eV": 4.19, "stable_charges": [1, -1], "transition_levels": [{"charges": "+1/-1", "above_valence_band_eV": 2.09, "below_conduction_band_eV": 2.1}]}, "structure": {"cell": {"a": 5.02, "b": 5.255, "c": 8.816}, "sites": [["Mg", "2a", 0, 0, 0.0317], ["Mo", "2b", 0, 0.5, 0.6889], ["Te", "2b", 0, 0.5, 0.2465], ["O", "4c", 0.1492, 0.2831, 0.5721], ["O", "4c", 0.2233, 0.671, 0.1065], ["O", "4c", 0.2346, 0.1733, 0.2068]], "relaxed_in": "r²SCAN+rVV10", "starting_structure": "a measured one from the Crystallography Open Database"}, "ground_state": {"method": "r²SCAN+rVV10", "program": "our DFT code", "energy_above_hull_meV_per_atom": 11, "magnetic_order": "none"}, "notes_on_the_results": {"notes": ["VASP then ran HSE06 on four of the defect's structures and on the perfect cell, with the atoms held. Those are the states that were stable in r²SCAN or might become so, and the hybrid hasn't tested any other charge. The valence-band top is the perfect cell's highest level, moved by r²SCAN's step from its k-point to the true top, and the gap of 4.2 eV is HSE06's by our DFT code. These values leave out spin–orbit coupling, which narrows the ground state's gap by 0.03 eV.", "As the Fermi level rises through the gap, the defect's charge goes from +1 to −1. (+1/−1) lies 2.09 eV above the valence-band top and 2.10 eV below the conduction-band bottom. It takes more than one electron at once (negative U), and there the charge 0 lies 0.30 eV higher.", "Counting from the valence-band top, the study from r²SCAN+rVV10's energies, in the same gap, has (+1/−1) at 2.01 eV.", "At a charge of −1, it has 4 O at 1.99 to 2.20 Å, where Te had 4 O at 1.89 to 2.11 Å. At a charge of +1, it has 6 O at 1.94 to 2.08 Å, where Te had 4 O at 1.89 to 2.11 Å, and 4 O atoms have moved 0.6 to 0.8 Å towards the defect's site."]}, "run_times": {"this_property": ["Our DFT code, r²SCAN single point, 2 runs (18 atoms): 19 s (48 k-points) and 27 s (150 k-points) on 4 vCPUs (AMD EPYC).", "Our DFT code, r²SCAN single point with band energies (18 atoms, 48 k-points, bands at 72 k-points): 12 s on 16 vCPUs (AMD EPYC).", "Our DFT code, r²SCAN single point with band energies, 3 runs (18 atoms): from 19 s (48 k-points, bands at 27 k-points) to 22 s (72 k-points, bands at 4 k-points) on 4 vCPUs (AMD EPYC), summing to 63 s.", "Our DFT code, HSE06 single point with band energies (18 atoms, 24 k-points, bands at 6 k-points): 81 s on 16 vCPUs (AMD EPYC).", "Our DFT code, r²SCAN DFPT Γ-point phonons, permittivity and Born charges with their ground state (18 atoms, 48 k-points, further k-points of its own for the field's response): 58 s on 16 vCPUs (AMD EPYC).", "pydefect, finite-size charge corrections, 16 runs: 2 to 3 s each on 4 vCPUs (AMD EPYC), summing to 40 s.", "Its runs, timed or not, include those on the perfect crystal, and the semilocal search for the defect's structures."]}}